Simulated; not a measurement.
{"formula": "AgGaO2", "space_group": "R-3m", "property": "elastic stiffness", "method": {"name": "r²SCAN, from the stresses under strains of about 1% with the atoms relaxed, at 0 K", "program": "dft", "known_error": "In our tests of r²SCAN on semiconductors and insulators without moments, the bulk modulus was typically 6% from the measured one (167 crystals), and the shear modulus 4%, mostly too high (57)."}, "notes": ["The constants are the independent ones, in Voigt's notation, with x along a and y in the plane of a and b.", "The first three moduli are a polycrystal's, as Hill's means of Reuss's and Voigt's bounds, and they give the sound speeds and the Debye temperature. The hydrostatic bulk modulus is a single crystal's, in the limit of zero pressure. The minimum conductivity is Cahill's estimate of what vibrations alone would carry in the same solid fully disordered, at high temperature, and isn't the crystal's.", "An elastically stable crystal can still have unstable vibrations.", "The remaining notes are on the crystal's structure and ground state.", "r²SCAN puts Cu's and Ag's filled d levels too high, so such a compound's gap is typically 0.8 to 1.5 eV too narrow, and can close."], "caution": "Some of these results are doubtful; see the notes after them.", "values": {"bulk_modulus_GPa": 160, "shear_modulus_GPa": 48.4, "young_modulus_GPa": 132, "poisson_ratio": 0.36, "elastically_stable": true, "elastic_constants_GPa": {"C11": 259, "C12": 94.6, "C13": 79.6, "C33": 449, "C44": 13.3, "C14": 2.6}, "density_g_per_cm3": 7.27, "hydrostatic_bulk_modulus_GPa": 157, "bulk_modulus_bounds_GPa": [157, 164], "shear_modulus_bounds_GPa": [27.4, 69.3], "universal_anisotropy_index": 7.7, "bulk_over_shear_modulus": 3.31, "young_moduli_along_x_y_z_GPa": [218, 218, 413], "linear_compressibilities_along_x_y_z_per_TPa": [2.53, 2.53, 1.33], "longitudinal_sound_speed_km_per_s": 5.56, "transverse_sound_speed_km_per_s": 2.58, "mean_sound_speed_km_per_s": 2.91, "debye_temperature_K": 378, "minimum_lattice_thermal_conductivity_W_per_m_K": 1.1}, "measured": ["Measured: bulk modulus 169 GPa (3-layer polytype, powder, synchrotron XRD to 9.7 GPa).", "Measured: bulk modulus 172 GPa (delafossite, powder, high-pressure X-ray diffraction)."], "structure": {"cell": {"a": 2.984, "c": 18.626}, "sites": [["Ag", "3a", 0, 0, 0], ["Ga", "3b", 0, 0, 0.5], ["O", "6c", 0, 0, 0.1128]], "relaxed_in": "r²SCAN", "starting_structure": "a calculated one from the Open Quantum Materials Database"}, "ground_state": {"method": "r²SCAN", "program": "dft", "energy_above_hull_meV_per_atom": 0, "magnetic_order": "none"}, "notes_on_the_results": {"notes": ["The crystal is so anisotropic that its polycrystal's shear modulus, and what follows from that, is only a rough guide."]}, "run_times": {"this_property": ["r²SCAN relaxation in a fixed cell for the elastic constants, 4 runs (4 atoms, 400 k-points): from 7 s (3 steps) to 35 s (4 steps) on 4 vCPUs (AMD EPYC), summing to 78 s."]}}